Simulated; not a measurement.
{"formula": "ZrTi4Pd5", "space_group": "P4/mmm", "property": "magnetic ground state among collinear orders", "method": {"name": "r²SCAN", "program": "dft", "known_error": "On metals with no moment on V to Ni or in an f shell in our tests, it told rightly whether a magnet has a net moment or is an antiferromagnet in 4 of 7, gave moments to 7 of 18 that have no magnetic order, and made weak magnets' moments several times too large. Its competing phases and elements may have used any of our builds. Put on one zero, their energies agreed within 0.13 meV per atom in nine of ten, but about one magnetic run in fifty ended in another state."}, "notes": ["The moments are spins alone, and a site's is that within a sphere whose radius is about 0.4 of its atom's shortest bond.", "A label such as Ti1 counts that element's sites, in the structure's order.", "r²SCAN can give a metal moments that are too large, or that the real one lacks, and can choose the wrong order."], "caution": "Some of these results are doubtful; see the notes after them.", "values": {"magnetic_order": "antiferromagnetic", "kind_of_order_is_decided_in_this_method": false, "net_moment_μB_per_formula_unit": 0.0, "site_moments_μB": {"Zr": [0.07, -0.07], "Ti1": [0.63, -0.63], "Ti2": [0.65, -0.65]}, "list_of_orders": [{"order": "the ground state's order (spins opposed in all of the Ti2–Ti2 pairs at 3.78 Å, all of the Ti1–Ti2 pairs at 3.78 Å and none of the Ti1–Ti1 pairs at 7.91 Å)", "energy_meV_per_magnetic_atom": -8.1}, {"order": "spins opposed in none of the Ti2–Ti2 pairs at 3.78 Å, all of the Ti1–Ti2 pairs at 3.78 Å and all of the Ti1–Ti1 pairs at 7.91 Å", "energy_meV_per_magnetic_atom": -5.3}, {"order": "spins opposed in all of the Ti2–Ti2 pairs at 3.78 Å, all of the Ti1–Ti2 pairs at 3.78 Å and all of the Ti1–Ti1 pairs at 7.91 Å", "energy_meV_per_magnetic_atom": -4.0}, {"order": "parallel spins", "energy_meV_per_magnetic_atom": 0}]}, "structure": {"cell": {"a": 2.881, "c": 19.254}, "sites": [["Zr", "1a", 0, 0, 0], ["Ti", "2g", 0, 0, 0.2055], ["Ti", "2g", 0, 0, 0.4019], ["Pd", "1d", 0.5, 0.5, 0.5], ["Pd", "2h", 0.5, 0.5, 0.1101], ["Pd", "2h", 0.5, 0.5, 0.3037]], "relaxed_in": "r²SCAN", "starting_structure": "a calculated one from the Alexandria database"}, "ground_state": {"method": "r²SCAN", "program": "dft", "energy_above_hull_meV_per_atom": 70}, "notes_on_the_results": {"notes": ["By their coarse meshes of k-points, the list's energies can be several meV off.", "The magnetic order is undecided, since the lowest states are too close to rank with confidence. One of them has a net moment of 1.5 μB per formula unit, and the values are for another. Spins are parallel out to 2.88 Å, and opposed in all of the Ti2–Ti2 pairs at 3.78 Å and in all of the Ti1–Ti2 pairs at 3.78 Å.", "This is the lowest state found from 28 collinear starts. The list's distances and energies, per Ti, are from rougher runs with fewer k-points, on the structure relaxed from parallel spins. With the full k-points, and relaxed only where that promised a gain, this state lies 6.6 meV per Ti below parallel spins. Relaxing this order promised next to no gain, so its structure is the one to which the parallel start relaxed. The list leaves out further states, from −3.3 up."]}}